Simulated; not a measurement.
{"formula": "Rh2CuSn", "space_group": "Fm-3m", "property": "relaxed structure and ground state", "method": {"name": "r²SCAN+rVV10", "program": "dft", "spin_orbit_shift_from": {"band gap": "r²SCAN+rVV10+SOC", "formation energy": "r²SCAN+rVV10+SOC"}, "in_general": "The crystal is relaxed with density functional theory in a plane-wave PAW code, using r²SCAN+rVV10, with spin. That is r²SCAN, a meta-GGA functional, with the nonlocal rVV10 term for dispersion forces. DFT starts from a learned potential's guess (PET-MAD or PET-OMat) where that lies near the starting structure, and from the starting structure too where the guess goes far. A few collinear magnetic orders are tried wherever a moment survives, and the relaxation keeps the starting symmetry unless such an order lowers it. All this is at 0 K, for perfectly ordered crystals, without zero-point energy, spin–orbit coupling or a Hubbard U."}, "values": {"volume_Å3_per_atom": 14.4, "density_g_per_cm3": 11.18, "formation_energy_eV_per_atom": -0.387, "cohesive_energy_eV_per_atom": 5.2, "band_gap_eV": 0.0, "formation_energy_with_spin_orbit_eV_per_atom": -0.384, "band_gap_with_spin_orbit_eV": 0.0, "magnetic_order": "none"}, "structure": {"cell": {"a": 6.131}, "sites": [["Rh", "8c", 0.25, 0.25, 0.25], ["Cu", "4a", 0, 0, 0], ["Sn", "4b", 0.5, 0.5, 0.5]], "relaxed_in": "r²SCAN+rVV10", "starting_structure": "a measured one from the Crystallography Open Database", "before_relaxation": {"space_group": "Fm-3m", "cell": {"a": 6.146}, "sites": [["Rh", "8c", 0.25, 0.25, 0.25], ["Cu", "4a", 0, 0, 0], ["Sn", "4b", 0.5, 0.5, 0.5]]}}, "measured": ["Measured at an unlisted temperature: a = 6.146 Å (Suits, Solid State Communications 18, 423, 1976; COD 1525353). The relaxed volume is 0.7% smaller."], "notes_on_the_results": {"notes": ["Relaxed Rh₂CuSn: space group Fm-3m, 4 atoms in the primitive cell, 14.40 Å³ per atom, 11.18 g/cm³", "Neighbours: Rh has 4 Cu at 2.65 Å, 4 Sn at 2.65 Å and 6 Rh at 3.07 Å. Cu has 8 Rh at 2.65 Å and 6 Sn at 3.07 Å. Sn has 8 Rh at 2.65 Å and 6 Cu at 3.07 Å.", "Formation energy: −0.387 eV per atom, from fcc Rh (space group Fm-3m), fcc Cu (space group Fm-3m) and grey Sn (space group Fd-3m).", "Magnetism: no moments. No lower state came from starting with parallel spins.", "Band gap (r²SCAN+rVV10): none, so it is a metal. The density of states at the Fermi level, averaged over about 0.1 eV, is 0.39 per eV per atom.", "In r²SCAN+rVV10 it is a metal with spin–orbit coupling and without it. The coupling hardly changes the density of states at the Fermi level.", "In r²SCAN+rVV10 the coupling raises the formation energy by 0.003 eV per atom, to −0.384."]}, "run_times": {"this_calculation": ["r²SCAN+rVV10 single point, 4 runs (4 atoms): from 5 s (6×6×6 k-mesh, spin-polarised) to 7 s (8×8×8 k-mesh, spin-polarised, light settings) on 4 vCPUs (Intel Xeon), summing to 23 s.", "r²SCAN+rVV10 relaxation (4 atoms, 9×9×9 k-mesh, 5 steps): 6 s on 4 vCPUs (Intel Xeon).", "r²SCAN+rVV10 relaxation (4 atoms, 15×15×15 k-mesh, 4 steps): 4 s on 16 vCPUs (AMD EPYC).", "r²SCAN+rVV10 single point with band energies (4 atoms, 9×9×9 k-mesh, bands at 132 k-points): 7 s on 4 vCPUs (Intel Xeon).", "r²SCAN+rVV10 single point with density of states (4 atoms, 13×13×13 k-mesh): 7 s on 4 vCPUs (Intel Xeon).", "r²SCAN+rVV10+SOC single point with density of states (4 atoms, 13×13×13 k-mesh): 6 s on 16 vCPUs (AMD EPYC).", "Together these used 5.5 vCPU-minutes."]}}